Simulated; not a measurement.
{"formula": "BiInSe3", "space_group": "R3m", "property": "point defect", "of": {"defect": "Bi vacancy"}, "method": {"name": "HSE06 supercell at one k-point, with the atoms held where r²SCAN+rVV10 left them after a search in PBEsol, and corrected for its size", "program": "VASP 6.6.1, with our DFT code for the band gap and the permittivities, our DFT code for the step to the valence-band top, and pydefect 0.10.1 for the correction", "known_error": "This sort of defect wasn't checked systematically, but donors' levels deeper than 0.1 eV were 0.3 eV from measured ones on average, and anion vacancies' 0.5 eV. Any check of this hybrid's levels against measurement, here or in the notes, used r²SCAN's step from the supercell's highest filled level to the valence-band top. None was repeated with the hybrid's own step, which is used here. That step is calculated in our DFT code, and is taken to be the same in VASP."}, "notes": ["Charges from +1 to −3 were calculated, in a supercell of 50 atoms whose images lie 10.7 Å apart. There, at one mean-value k-point, away from Γ, VASP relaxed 24 defect structures with PBEsol, and then, with r²SCAN+rVV10, the best at each charge that the defect held. A relaxation stops, often at its first step in the second functional, once it is predicted to gain under 4 meV more in the first or 8 meV in the second, and that gain is counted. One that runs out of steps may have up to 50 meV left. The size correction (after Kumagai and Oba) uses a static permittivity of 13 to 53 by axis.", "At a charge of −1 or above, the vacancy's holes can bond the anions around it in many ways. So further starting structures brought those anions together, or moved one towards the empty site. The most promising new structures, if any, were also relaxed in r²SCAN+rVV10, and count where it finds them clearly lower. A still lower one isn't ruled out.", "Only the nearest neighbours are listed, so longer bonds may be left out.", "The remaining notes are on the crystal's structure and ground state.", "The ground state's two gaps alone don't show whether spin–orbit coupling has inverted the bands.", "Without spin–orbit coupling, the gap in r²SCAN+rVV10 of a compound of Pb, Bi or Po can be far wider than the real one, as it is in PbTe and Bi₂Te₃.", "With spin–orbit coupling a gap in r²SCAN+rVV10 is usually too narrow, unless the bands are inverted, so it needn't be nearer the real one than the gap without."], "structure": {"cell": {"a": 4.046, "c": 28.743}, "sites": [["Bi", "3a", 0, 0, 0], ["In", "3a", 0, 0, 0.2021], ["Se", "3a", 0, 0, 0.3886], ["Se", "3a", 0, 0, 0.5968], ["Se", "3a", 0, 0, 0.8232]], "relaxed_in": "r²SCAN+rVV10", "starting_structure": "a calculated one from the Materials Project"}, "values": {"host_band_gap_eV": 1.22, "stable_charges": [1, -3], "transition_levels": [{"charges": "+1/-3", "above_valence_band_eV": 0.48, "below_conduction_band_eV": 0.74}]}, "ground_state": {"method": "r²SCAN+rVV10", "program": "our DFT code", "energy_above_hull_meV_per_atom": 4, "magnetic_order": "none"}, "notes_on_the_results": {"notes": ["VASP then ran HSE06 on four of the defect's structures and on the perfect cell, with the atoms held. Those are the states that were stable in r²SCAN or might become so, and the hybrid hasn't tested any other charge. The valence-band top is the perfect cell's highest level, moved by HSE06's own step from its k-point to the true top, and the gap of 1.2 eV is HSE06's by our DFT code. These values leave out spin–orbit coupling, which narrows the ground state's gap by 0.51 eV. The step from the perfect cell's highest filled level to the valence-band top is 0.18 eV, by two HSE06 runs in our DFT code on r²SCAN+rVV10's structures: the perfect supercell at its one k-point, and the crystal's own cell on a k-mesh. Having only one k-point shifts that level, usually downwards through the exact exchange, and counting the step from it cancels that error.", "A hybrid can put a charge's structures and spins in another order than r²SCAN+rVV10 does, and tends to favour bonds between anions. So any other one that r²SCAN+rVV10 had relaxed was to be repeated too, if by r²SCAN+rVV10's differences of energy it would come within 0.2 eV of being stable in HSE06, or within 0.8 eV where it has more such bonds than r²SCAN+rVV10's choice. That added two runs, at a charge of +1 and 0, but none of them changes the stable states.", "As the Fermi level rises through the gap, the defect's charge goes from +1 to −3. (+1/−3) lies 0.48 eV above the valence-band top and 0.74 eV below the conduction-band bottom. It takes more than one electron at once (negative U), and there the charge 0 lies 0.60 eV higher, −1 lies 0.47 eV higher and −2 lies 0.41 eV higher by a hydrogen-like estimate.", "Counting from the valence-band top, the study from r²SCAN+rVV10's energies, in the same gap, has (+1/−3) at 0.40 eV.", "At a charge of −3, its 6 nearest Se (at first 2.82 to 3.08 Å away) move by up to 0.1 Å outwards and 0.1 Å inwards. At a charge of +1, one Se atom nearby moves 2.7 Å, into the empty site, and then has 2 Se at 2.39 to 2.48 Å."]}, "run_times": {"this_property": ["Our DFT code, r²SCAN single point, 2 runs (5 atoms): 8 s (100 k-points) and 16 s (392 k-points) on 4 vCPUs (AMD EPYC).", "Our DFT code, r²SCAN single point with band energies, 3 runs (5 atoms): from 7 s (144 k-points, bands at 4 k-points) to 13 s (100 k-points, bands at 33 k-points) on 4 vCPUs (AMD EPYC), summing to 32 s.", "Our DFT code, HSE06 single point with band energies (5 atoms, 121 k-points, bands at 7 k-points): 2.3 min on 16 vCPUs (AMD EPYC).", "Our DFT code, r²SCAN DFPT Γ-point phonons, permittivity and Born charges with their ground state (5 atoms, 200 k-points, further k-points of its own for the field's response): 36 s on 16 vCPUs (AMD EPYC).", "pydefect, finite-size charge corrections, 31 runs: 2 to 3 s each on 4 vCPUs, summing to 73 s.", "Our DFT code, HSE06 single point of the perfect supercell for the step to the valence-band top (50 atoms, 1 k-point): 28 s on 16 vCPUs (Intel Xeon).", "Our DFT code, HSE06 single point with band edges for the step to the valence-band top (5 atoms, 147 k-points): 22 s on 16 vCPUs (Intel Xeon).", "Its runs, timed or not, include those on the perfect crystal, and the semilocal search for the defect's structures."]}}